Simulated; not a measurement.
{"formula": "Cu4Zn3Ga", "space_group": "P4/mmm", "property": "optical response and colour of a metal", "method": {"name": "r²SCAN", "program": "dft", "known_error": "In our tests on 21 metals, its reflectance near 633 nm missed the measured one by 4 percentage points in the median, but by 19 to 28 in copper, TiN and AuAl₂, and in an earlier test by 38 in VN."}, "notes": ["The spectrum is that of independent particles, without local fields or spin–orbit coupling. The free electrons' damping isn't calculated, but taken as 0.1 eV. The transitions between bands are smeared by 0.1 eV, and their lifetimes, which would smooth peaks and dips, are left out.", "A reflectance is a flat surface's at normal incidence, and the colour is that of its mirror reflection in daylight. They and ε are means over polarisations. The film is free-standing and has that mean ε, and the sunlight is AM1.5G. The sphere is far smaller than the wavelength, and a value for a range is a mean over photon energy. The dip is the lowest clear local minimum from 390 to 750 nm, and its place is only rough.", "r²SCAN puts the filled d bands of Cu too high, so any transitions from them begin too low, in a true metal by some tenths of an eV.", "The lowest plasmon is taken as the first energy at which ε₁ rises through zero with an ε₂ under 2, or under 5 if that zero is sharp. The strongest peak of energy loss can lie far higher. Over 8 eV ε₁ often grazes zero, so the plasmon can be many eV wide, and another zero could have counted. Its energy hasn't been tested against measurement."], "structure": {"cell": {"a": 4.151, "c": 5.842}, "sites": [["Cu", "4i", 0, 0.5, 0.2495], ["Zn", "1a", 0, 0, 0], ["Zn", "1b", 0, 0, 0.5], ["Zn", "1c", 0.5, 0.5, 0], ["Ga", "1d", 0.5, 0.5, 0.5]], "relaxed_in": "r²SCAN", "starting_structure": "a calculated one from the Alexandria database"}, "values": {"unscreened_plasma_energy_of_free_electrons_eV": 9.03, "least_unscreened_plasma_energy_over_polarisations_eV": 8.91, "polarisation_of_plasmon_and_onset": "none, as they are those of the mean ε", "lowest_plasmon_eV": 13.92, "interband_onset_eV": null, "reflectance_percent": {"450 nm": 57, "550 nm": 52, "633 nm": 48, "650 nm": 58}, "permittivity_at_633_nm": {"ε1": -2.7, "ε2": 7.6}, "dip_in_reflectance": {"wavelength_nm": 620, "reflectance_percent": 44}, "interband_ε2": {"0.5 eV": 37, "0.75 eV": 8.7, "1 eV": 2.9, "1.25 eV": 1.5, "1.5 eV": 1.0, "2 eV": 8.1, "3 eV": 14, "5 eV": 5.5}, "plasmonic_quality_−ε1/ε2_at_633_nm": 0.35, "colour_CIELAB": {"L*": 77, "a*": -2, "b*": -6, "C*": 6}, "sunlight_absorbed_by_an_opaque_piece_percent": 23, "daylight_through_a_10_nm_film_percent": 31, "width_of_hyperbolic_range_eV": 0.0, "absorption_of_a_small_sphere_in_water_um2_per_um3": {"400 to 700 nm": 19, "700 to 1350 nm": 1.5}, "mean_interband_ε2_from_800_to_2500_nm": 7.1}, "ground_state": {"method": "r²SCAN", "program": "dft", "energy_above_hull_meV_per_atom": 20, "magnetic_order": "none"}, "notes_on_the_results": {"notes": ["The free electrons' plasma energy is 9.03 eV (9.1 across c and 8.9 along c). With the transitions between bands, the lowest plasmon lies at 13.92 eV, where the mean ε₁ rises through zero and ε₂, with the free electrons' part, is 0.91.", "Up to 8 eV, the mean ε₂ of the transitions between bands has a local peak of 16 at 2.5 eV. It is already over 1 at 0.3 eV, the lowest energy that is looked at, so no onset is given. A clear window, in which it stays under 1 just above the plasmon, is looked for only where the plasmon lies under 5 eV.", "Between 0.5 and 5 eV, a small sphere of it in water absorbs with its most prominent peak at 1.92 eV, where its cross-section for each volume is 34 μm² per μm³ and ε is −4.8 + 3.7i for the polarisation that absorbs most. By 5 eV that cross-section has risen further, to 96. The sphere's plasmon needs ε₁ near −3.5 and a small ε₂.", "From 2.05 eV to 2.25 eV, ε₁ is negative for one polarisation and positive for another. But to count as hyperbolic it has to be larger in size than ε₂ in both, and no such range is 0.05 eV wide. Within that stretch it comes nearest at 2.12 eV, where ε is −1.1 + 14i across c and 0.86 + 11i along c.", "The remaining notes are on the crystal's structure and ground state.", "The crystal's relaxation began in space group Pmma with 16 atoms in the primitive cell, and ended within 0.03 Å of the higher symmetry of space group P4/mmm."]}, "run_times": {"this_property": ["r²SCAN single point with independent-particle optics (8 atoms, 576 k-points, 97 bands, k·p interpolation between the k-points): 56 s on 4 vCPUs (AMD EPYC 9R45)."]}}